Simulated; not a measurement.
{"series": "Wet etching of GeH₂(GeH₃)–GeH₃, with 2 further water molecules", "what_changes": "the etchant", "about": "These values are gathered from the members' own records, and the series may have further members that aren't given here. A pair of members is compared in the methods that have both. The methods disagree on it if two put it in opposite orders, each by more than any stated margin, and it's otherwise too close to tell if one is within that margin. Signs are counted likewise. A percentage is null where the mean size is within the margin. Agreement between methods doesn't show that they're right.", "quantities": [{"quantity": "the free-energy barrier at 25 °C, in kJ/mol, as the largest rise from the separate reactants, their complex or an intermediate", "methods_and_checks": ["Each cluster is a free molecule, whose name gives the bond that breaks after a dash, or as atoms 1 and 2 of its SMILES, and one step's rate isn't a film's etch rate. The functionals' values are def2-TZVPD single points by PySCF 2.15.1, in SMD water unless another continuum is named, on B3LYP-D4's structures, which a learned potential proposed, and with B3LYP-D4's vibrations. Any CCSD(T) is Psi4 1.11's DLPNO, with MP2's correction to the basis limit and ωB97M-V's solvation. The separate reactants are the cluster alone, and the etchant with its waters, each at 1 mol/L but for water, which is pure. Every method's barrier is along the path whose top is the lowest found by ωB97M-V, though it may start from a minimum beside that path, and every method's highest free energy is on that same path, which needn't be the lowest by the other methods. These calculations missed their check against measurements. ωB97M-V's barriers are 13 kJ/mol (17%) off on average for molecules in water, and order 49 of 53 clearly different pairs rightly, but its differences are about as far off as the measured ones are large. Against films' etch rates it's 27 kJ/mol (30%) off for Si, Ge and their compounds, and 44 (54%) too low for metals' oxides. It orders only 24 of 35 clear pairs of films rightly, and wrongly makes nitride faster than silica in dilute HF, and Ge slower than Si in H₂O₂.", {"for": ["OH⁻"], "about": "Water's own path also runs in such a bath, so a barrier above water's doesn't mean that this etchant slows the step."}, {"for": ["H₂O₂, as an oxidant", "HO₂⁻, as an oxidant"], "about": "In our oxidations by peroxides, ωB97M-V is on average 14 kJ/mol (about 12% of the barrier) above CCSD(T) at 100 highest saddles whose O–O is over 1.7 Å, by up to 49, but on average level with it at 292 shorter ones. So a barrier with a long O–O is probably too high, and its choice between two mechanisms with unlike O–O lengths is unreliable."}, {"for": ["H₂O₂, as an oxidant", "HO₂⁻, as an oxidant"], "about": "The products' complex is the lowest oxidised form that was found, which may lie further steps beyond the last saddle."}], "members": [{"member": "water", "note": "Direct.", "ωB97M-V": 175.5, "PBE0-D3(BJ)": 174.6, "r²SCAN-D4": 168.1, "LC-ωPBE-D3(BJ)": 191.8, "ωB97M-V in C-PCM": 194.2}, {"member": "OH⁻", "note": "Direct.", "ωB97M-V": 96.9, "PBE0-D3(BJ)": 94.1, "r²SCAN-D4": 83.7, "LC-ωPBE-D3(BJ)": 104.0, "ωB97M-V in C-PCM": 81.0}, {"member": "HF", "note": "Direct.", "ωB97M-V": 173.1, "PBE0-D3(BJ)": 171.3, "r²SCAN-D4": 164.3, "LC-ωPBE-D3(BJ)": 184.3, "ωB97M-V in C-PCM": 199.7}, {"member": "F⁻", "note": "Direct.", "ωB97M-V": 141.9, "PBE0-D3(BJ)": 146.1, "r²SCAN-D4": 130.5, "LC-ωPBE-D3(BJ)": 155.8, "ωB97M-V in C-PCM": 135.5}, {"member": "HF₂⁻", "note": "Direct. Its record lists a doubt.", "ωB97M-V": 155.1, "PBE0-D3(BJ)": 164.8, "r²SCAN-D4": 157.2, "LC-ωPBE-D3(BJ)": 174.2, "ωB97M-V in C-PCM": 160.9}, {"member": "H₂O₂, as an oxidant", "note": "Oxidation in one step. Its record lists a doubt.", "ωB97M-V": 174.6, "PBE0-D3(BJ)": 166.5, "LC-ωPBE-D3(BJ)": 198.6, "ωB97M-V in C-PCM": 179.4}, {"member": "HO₂⁻, as an oxidant", "note": "Oxidation in one step.", "ωB97M-V": 121.8, "PBE0-D3(BJ)": 109.8, "r²SCAN-D4": 78.3, "LC-ωPBE-D3(BJ)": 151.5, "ωB97M-V in C-PCM": 110.7}]}, {"quantity": "the path's highest free energy above the separate reactants at 25 °C, in kJ/mol", "methods_and_checks": ["Each cluster is a free molecule, whose name gives the bond that breaks after a dash, or as atoms 1 and 2 of its SMILES, and one step's rate isn't a film's etch rate. The functionals' values are def2-TZVPD single points by PySCF 2.15.1, in SMD water unless another continuum is named, on B3LYP-D4's structures, which a learned potential proposed, and with B3LYP-D4's vibrations. Any CCSD(T) is Psi4 1.11's DLPNO, with MP2's correction to the basis limit and ωB97M-V's solvation. The separate reactants are the cluster alone, and the etchant with its waters, each at 1 mol/L but for water, which is pure. Every method's barrier is along the path whose top is the lowest found by ωB97M-V, though it may start from a minimum beside that path, and every method's highest free energy is on that same path, which needn't be the lowest by the other methods. These calculations missed their check against measurements. ωB97M-V's barriers are 13 kJ/mol (17%) off on average for molecules in water, and order 49 of 53 clearly different pairs rightly, but its differences are about as far off as the measured ones are large. Against films' etch rates it's 27 kJ/mol (30%) off for Si, Ge and their compounds, and 44 (54%) too low for metals' oxides. It orders only 24 of 35 clear pairs of films rightly, and wrongly makes nitride faster than silica in dilute HF, and Ge slower than Si in H₂O₂.", {"for": ["OH⁻"], "about": "Water's own path also runs in such a bath, so a barrier above water's doesn't mean that this etchant slows the step."}, {"for": ["H₂O₂, as an oxidant", "HO₂⁻, as an oxidant"], "about": "In our oxidations by peroxides, ωB97M-V is on average 14 kJ/mol (about 12% of the barrier) above CCSD(T) at 100 highest saddles whose O–O is over 1.7 Å, by up to 49, but on average level with it at 292 shorter ones. So a barrier with a long O–O is probably too high, and its choice between two mechanisms with unlike O–O lengths is unreliable."}, {"for": ["H₂O₂, as an oxidant", "HO₂⁻, as an oxidant"], "about": "The products' complex is the lowest oxidised form that was found, which may lie further steps beyond the last saddle."}], "members": [{"member": "water", "ωB97M-V": 175.5, "PBE0-D3(BJ)": 174.6, "r²SCAN-D4": 168.1, "LC-ωPBE-D3(BJ)": 191.8, "ωB97M-V in C-PCM": 194.2}, {"member": "OH⁻", "ωB97M-V": 96.9, "PBE0-D3(BJ)": 94.1, "r²SCAN-D4": 83.7, "LC-ωPBE-D3(BJ)": 104.0, "ωB97M-V in C-PCM": 81.0}, {"member": "HF", "ωB97M-V": 173.1, "PBE0-D3(BJ)": 171.3, "r²SCAN-D4": 164.3, "LC-ωPBE-D3(BJ)": 184.3, "ωB97M-V in C-PCM": 199.7}, {"member": "F⁻", "ωB97M-V": 141.9, "PBE0-D3(BJ)": 146.1, "r²SCAN-D4": 130.5, "LC-ωPBE-D3(BJ)": 155.8, "ωB97M-V in C-PCM": 135.5}, {"member": "HF₂⁻", "ωB97M-V": 155.1, "PBE0-D3(BJ)": 164.8, "r²SCAN-D4": 157.2, "LC-ωPBE-D3(BJ)": 174.2, "ωB97M-V in C-PCM": 160.9}, {"member": "H₂O₂, as an oxidant", "ωB97M-V": 174.6, "PBE0-D3(BJ)": 166.5, "LC-ωPBE-D3(BJ)": 198.6, "ωB97M-V in C-PCM": 179.4}, {"member": "HO₂⁻, as an oxidant", "ωB97M-V": 121.8, "PBE0-D3(BJ)": 109.8, "r²SCAN-D4": 78.3, "LC-ωPBE-D3(BJ)": 151.5, "ωB97M-V in C-PCM": 110.7}]}, {"quantity": "the free energy of the whole reaction with the neutral reagent, between separate molecules with no explicit water at 25 °C, in kJ/mol", "methods_and_checks": ["Each cluster is a free molecule, whose name gives the bond that breaks after a dash, or as atoms 1 and 2 of its SMILES, and one step's rate isn't a film's etch rate. The functionals' values are def2-TZVPD single points by PySCF 2.15.1, in SMD water unless another continuum is named, on B3LYP-D4's structures, which a learned potential proposed, and with B3LYP-D4's vibrations. Any CCSD(T) is Psi4 1.11's DLPNO, with MP2's correction to the basis limit and ωB97M-V's solvation. The separate reactants are the cluster alone, and the etchant with its waters, each at 1 mol/L but for water, which is pure.", "Against eight measured equilibria, ωB97M-V's net reactions are 28 kJ/mol (109%) too favourable for the four in which HF replaces a borate's OH, and 6 (47%) off on average for the rest.", {"for": ["HF"], "about": "Against the NBS tables (Wagman et al., J. Phys. Chem. Ref. Data 11, Suppl. 2, 1982), ωB97M-V in SMD hydrates a lone HF 14 kJ/mol (43%) too weakly, and a water 4 kJ/mol (16%) too strongly, which by itself makes the side with HF too high."}], "members": [{"member": "water", "ωB97M-V": 8.3, "PBE0-D3(BJ)": 20.3, "r²SCAN-D4": 10.3, "LC-ωPBE-D3(BJ)": 12.8, "CCSD(T)": 15.0, "ωB97M-V in C-PCM": 9.5}, {"member": "HF", "ωB97M-V": -25.9, "PBE0-D3(BJ)": -11.1, "r²SCAN-D4": -23.6, "LC-ωPBE-D3(BJ)": -20.6, "CCSD(T)": -14.6, "ωB97M-V in C-PCM": -20.6}, {"member": "H₂O₂, as an oxidant", "ωB97M-V": -341.5, "PBE0-D3(BJ)": -325.2, "r²SCAN-D4": -334.5, "LC-ωPBE-D3(BJ)": -339.6, "CCSD(T)": -347.4, "ωB97M-V in C-PCM": -335.0}], "agreement": {"margin": 4.0, "all methods": {"on_each_member's_sign": {"agree": 3, "disagree": 0}, "on_each_pair's_order": {"agree": 3, "disagree": 0}}, "PBE0-D3(BJ) against ωB97M-V": {"on_each_member's_sign": {"agree": 3, "disagree": 0}, "on_each_pair's_order": {"agree": 3, "disagree": 0}, "mean_difference": 14.4, "mean_absolute_difference_as_percent_of_the_mean_size": 11.5, "mean_absolute_difference_in_changes_between_members_as_percent_of_their_mean_size": 1.2}, "r²SCAN-D4 against ωB97M-V": {"on_each_member's_sign": {"agree": 3, "disagree": 0}, "on_each_pair's_order": {"agree": 3, "disagree": 0}, "mean_difference": 3.77, "mean_absolute_difference_as_percent_of_the_mean_size": 3.0, "mean_absolute_difference_in_changes_between_members_as_percent_of_their_mean_size": 1.4}, "LC-ωPBE-D3(BJ) against ωB97M-V": {"on_each_member's_sign": {"agree": 3, "disagree": 0}, "on_each_pair's_order": {"agree": 3, "disagree": 0}, "mean_difference": 3.9, "mean_absolute_difference_as_percent_of_the_mean_size": 3.1, "mean_absolute_difference_in_changes_between_members_as_percent_of_their_mean_size": 1.0}, "CCSD(T) against ωB97M-V": {"on_each_member's_sign": {"agree": 3, "disagree": 0}, "on_each_pair's_order": {"agree": 3, "disagree": 0}, "mean_difference": 4.03, "mean_absolute_difference_as_percent_of_the_mean_size": 6.4, "mean_absolute_difference_in_changes_between_members_as_percent_of_their_mean_size": 4.9}, "ωB97M-V in C-PCM against ωB97M-V": {"on_each_member's_sign": {"agree": 3, "disagree": 0}, "on_each_pair's_order": {"agree": 3, "disagree": 0}, "mean_difference": 4.33, "mean_absolute_difference_as_percent_of_the_mean_size": 3.5, "mean_absolute_difference_in_changes_between_members_as_percent_of_their_mean_size": 1.5}}}]}